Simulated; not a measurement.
{"formula": "Sc6IrTe2", "space_group": "P-62m", "property": "plasma frequency and Fermi velocity", "method": {"name": "r²SCAN", "program": "The DFT code and BoltzTraP2 26.3.1", "known_error": "In our tests on 28 metals, its plasma frequencies missed the measured ones by 13% in the median and were mostly too high, most of all in the magnets Fe and FeSn, at 1.7 and 2.6 times the measured."}, "notes": ["BoltzTraP2 interpolated the bands from 247 irreducible k-points. The sums over the Fermi surface are at 300 K, without spin–orbit coupling. The plasma frequency is Drude's, unscreened. All electrons are taken to have one mean free path λ, which isn't calculated. Correlations that make electrons heavier are left out.", "These are the figures of the magnetic order that is given, and can change much with that order."], "caution": "The crystal's structure or ground state is in some doubt; see the notes after the results.", "structure": {"cell": {"a": 7.747, "c": 3.832}, "sites": [["Sc", "3f", 0.3874, 0, 0], ["Sc", "3g", 0.7597, 0, 0.5], ["Ir", "1a", 0, 0, 0], ["Te", "2d", "1/3", "2/3", 0.5]], "relaxed_in": "r²SCAN", "starting_structure": "a calculated one from the Materials Cloud three-dimensional crystals database, as copied in the data set Massive Atomic Diversity"}, "values": {"plasma_frequency_eV": 1.86, "rms_fermi_velocity_1e5_m_per_s": 1.81, "resistivity_times_mean_free_path_1e-16_ohm_m2": 28.7, "lowest_plasma_frequency_eV": 1.36, "highest_plasma_frequency_eV": 2.58, "resistivity_times_mean_free_path_along_best_axis_1e-16_ohm_m2": 15.5, "resistivity_times_mean_free_path_along_worst_axis_1e-16_ohm_m2": 50.0, "spin_polarisation_of_current_percent": 25}, "ground_state": {"method": "r²SCAN", "program": "dft", "energy_above_hull_meV_per_atom": 8, "magnetic_order": "ferromagnetic", "kind_of_order_is_decided_in_this_method": false}, "notes_on_the_results": {"notes": ["The plasma frequency is 1.36 eV in the ab plane and 2.58 along c, with a root mean square of 1.86.", "The resistivity times λ is 50.0 × 10⁻¹⁶ Ω m² in the ab plane and 15.5 along c, with a harmonic mean of 28.7.", "The mean plasma frequency is 1.47 eV for the majority spin and 1.14 eV for the minority spin, which add in squares. In these sums the two spins have 0.51 and 0.38 states per eV and atom, with root-mean-square velocities of 1.88 and 1.70 × 10⁵ m/s. With one relaxation time, the current's spin polarisation is 25%, in favour of the majority spin.", "The remaining notes are on the crystal's structure and ground state.", "The magnetic order is undecided, since the lowest states are too close to rank with confidence. DFT often gives a metal weak moments that the real one lacks, so this one's may not be real."]}, "run_times": {"this_property": ["r²SCAN single point with band energies, 5 runs (9 atoms, 637 k-points, spin-polarised): from 30 s (bands at 108 k-points) to 2.1 min (bands at 320 k-points) on 16 vCPUs (AMD EPYC), summing to 5.8 min.", "BoltzTraP2, band interpolation and Boltzmann transport, 3 runs (9 atoms, 14 bands): from 4 s (49 irreducible k-points) to 4 s (247 irreducible k-points) on 4 vCPUs (AMD EPYC), summing to 12 s.", "Together these used 93 vCPU-minutes."]}}